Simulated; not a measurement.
{"film": "amorphous In–Ga–Zn oxide (In:Ga:Zn = 3:2:1)", "defect": "one F in place of an O", "series": "F atoms in place of O in amorphous In–Ga–Zn oxide (In:Ga:Zn = 3:2:1), from site to site", "method": "Plane-wave PAW DFT in our DFT code, at the one k-point (¼, ¼, ¼) and at the film's own fixed lattice. r²SCAN found the structures, with the middle of a smooth cutoff at 330 eV in the searches and then at 540 eV. HSE06, DD-PBE0 and HISS are single points at those structures, at 510 eV. DD-PBE0 has 1/ε∞ = 0.267 of exact exchange, by the film's calculated ε∞, and HISS is a double range-separated hybrid. An even number of electrons was relaxed without spin, and then tested for a lower magnetic state in r²SCAN, but not in the hybrids. \"HSE06, relaxed\" is no single point, but has each structure converged again in HSE06. At each charge DFT relaxed starting structures about the site. Where a first round of those gave a form of the wanted sort, with an even number of electrons, a learned potential proposed more. The lowest form of that sort was taken, which needn't be the lowest in the cell. Where hops were searched, it then settled, step by step, into any lower minimum that it reaches with its charge kept, either over less than 0.2 eV or, if that minimum is no hop away, by a way no higher than its lowest hop. The film wasn't annealed about it. At +1 it's the ion F⁻ at the chosen O's site, or within 2.5 Å of it. At −1, r²SCAN searched for a form that traps two further electrons on metals, of which one lies within 4.2 Å of that site or of the ion. Where there is none, or the level (+1/−1) lies over the conduction edge, it's a shallow donor as far as this search shows, and any such trap is at most metastable. Its starts had the ion at or beside its site, so that form and level are for an ion that has had no time to diffuse away. Parting into a neutral vacancy and a distant ion is often lower, and is estimated apart, where both were calculated. That adds the vacancy's formation energy to that of the added ion that is its cell's lowest in r²SCAN, with no interaction or barrier. Charge 0 wasn't searched, since all three traps of one electron that we tested gave it to the band in a larger cell. A formation energy has the Fermi level at the same method's conduction edge, counts F from ½F₂ and O from ½O₂ at rest, and has Kumagai and Oba's correction for a charge's images. A level (q/q′) is the Fermi level at which those charges' lowest forms tie. Unless they say otherwise, levels are counted from the same method's conduction edge in the perfect cell, with its atoms at rest, so a positive one is in the band. The valence edge is that cell's highest filled level, and a level under it means that the holes would rather be in the band. Two charges' forms may lie at different places, and what is calculated from both then includes the energy of that move. The edges are from a 2×2×2 mesh through Γ. Electrons that spread over more than a quarter of the atoms are the band's, and give no value. Atoms' charges and spins, lengths and harmonic wavenumbers are r²SCAN's, the last with all but the defect's own atoms held. A free energy adds the ideal gases, those atoms' modes and an O₂'s spin states, less the chosen O's three modes for each O of the film that those atoms include or replace, and no other change in the film's vibrations or edges. To see whether the glass itself had relaxed, each of r²SCAN's forms was undone and relaxed, which can miss a gain. A form one hop away wasn't, and may include one. It's the end of a hop that was recorded, and others may end lower. In, Ga and Zn count as bonded to O, F or N within 2.65, 2.35 and 2.5 Å, and to Cl within 0.35 more. Two anions are bonded within 2.1 Å, or 2.3 with Cl. A metal's count of O leaves out an added O₂. Its bond to O is broken or made if it passes that length by 0.15 Å on both sides. Coordinates are in Å from the middle of the defect's anions, or from the O that has most of a lone hole, as are a form's distances to the chosen site and to other forms. The film's change leaves out any atom that is added or taken out, with its bonds.", "film's_making": "The film is modelled by 8 cubic, periodic and stoichiometric cells of 174 atoms, with no surface and no hydrogen of their own. A learned potential cooled each from a melt, at 10 K/ps from 1,900 to 700 K, at no pressure. r²SCAN relaxed the cells to zero pressure, though a cube keeps a shear stress of about 1 GPa, and aged them: it put a vacancy (neutral, and +2) or a proton at each O, or a hydride beside each metal atom, relaxed, undid that and relaxed again, and kept any form that was over 0.04 eV lower with no O–O or metal–metal bond. A wider search can still find lower ones. A sputtered or ALD film isn't made so, and its structure may differ.", "known_errors": "At 30 sites of ten such defects in three compositions, r²SCAN's search was repeated with up to twice the starts and other random shakes. Of their 55 forms, 51 kept their energy within 0.05 eV. The other four differed by 0.3 to 0.5 eV (20 to 35% of r²SCAN's mean gap), two each way, so a search can miss a lower form. The two that fell were among the five traps beside F or Cl, so the level (+1/−1) may well be too high, there by 0.15 eV. In cells four times as large, relaxed again in r²SCAN at the lower cutoff and with no new search, 55 formation energies moved by 0.13 eV, and 39 levels by 0.12 (root mean squares; both about 9% of that gap). Those of charged added O, of two holes and of two trapped electrons moved by up to 0.5. At the same structures, 16 r²SCAN levels differed in VASP by 0.04 eV, and 47 formation energies by 0.08 (root mean squares; 3 and 6% of that gap). From each method's conduction edge, 27 two-electron levels of added O, and of N, F or Cl in an O's place, lay on average 0.60 eV higher in r²SCAN than in the RPA with G₀W₀'s edge, and 0.42 higher in HSE06 (20 and 14% of G₀W₀'s gap). DD-PBE0's and HISS's differed from the RPA's by 2 and 4% of it (root mean squares).", "lab_check": "No energy or level of this defect in an amorphous film was compared with a measurement, so those and their trends with composition are unchecked. In crystals, the enthalpies of making ZnF₂ and GaF₃ from their metals' oxides and F₂, with O₂ given off, were compared with measured ones, at 298 K and with r²SCAN's harmonic modes. HSE06's were 2.5% off (0.05 eV for each F; a root mean square), within our bar of 0.2 eV, r²SCAN's and DD-PBE0's 3%, and HISS's 6%. In crystalline In₂O₃ and ZnO, r²SCAN's search found no form that traps further electrons. That agrees with measured films of In₂O₃ and (Mg,Zn)O, in which F is a shallow donor, though most of their F gives no carrier. HSE06's gap of amorphous InGaZnO₄ is 21% under measured ones, and DD-PBE0's and HISS's are 8 to 9% over.", "cell": {"atoms": "In36 Ga24 Zn12 O102", "side_Å": 12.99, "film's_density_g/cm³": 6.15}, "site": "cell 3, site 118 (In2Ga2), an O that was chosen at random, apart from its cell's others", "that_O_in_the_perfect_film": {"its_metals_(and_how_many_O_each_has)": "Ga at 1.85 Å (4 O), Ga at 1.97 Å (5 O), In at 2.25 Å (6 O), In at 2.63 Å (6 O)", "Bader_charge_e": -1.32, "electron's_potential_energy_over_the_mean_at_O_eV": -0.63, "atoms_within_3.5_Å_of_it_xyz": "O 0.00 0.00 0.00; Ga 1.27 -1.17 -0.68; Ga -1.19 0.85 -1.32; In 0.94 0.94 1.82; In -1.98 -0.66 1.61; O -1.05 1.15 2.36; O -2.82 0.24 -0.09; O 1.21 -2.67 0.38; O -1.51 2.54 -0.67; O 1.02 -1.51 -2.44; O 2.04 2.31 -0.12; O 0.19 1.72 -2.56; O 2.93 -0.33 -0.95; O -1.84 -0.17 -2.73; O 1.33 -0.83 2.98; O -1.97 -2.72 0.94"}, "cell's_gap_eV": {"r²SCAN": 1.45, "HSE06": 2.5, "DD-PBE0": 3.36, "HISS": 3.44, "HSE06, relaxed": 2.59}, "calculated_static_permittivity_in_the_correction": 14.0, "charges": [{"charge": "+1", "starting_structures": "26", "it_is": "a fluoride ion", "its_anions": [{"atom": "F", "its_metals_(and_how_many_O_each_has)": "Ga at 2.11 Å (4 O), Ga at 2.14 Å (4 O), In at 2.49 Å (4 O)", "Bader_charge_e": -0.81}], "from_the_chosen_site_Å": 0.14, "film's_change": {"furthest_move": "O by 0.55 Å", "move_over_0.5_Å": "1 O", "bonds_broken": "1 In–O and 1 Zn–O", "bonds_made": "1 Ga–O"}, "atoms_within_3.5_Å_xyz": "F 0.00 0.00 0.00; Ga 1.36 -1.43 -0.74; Ga -1.35 0.88 -1.40; In 0.90 0.93 2.12; O 0.72 -1.16 -2.38; In -2.15 -0.72 1.70; O -1.13 1.07 2.38; O -2.84 0.20 -0.06; O 0.98 -2.61 0.60; O 1.93 2.31 -0.05; O 2.86 -0.34 -0.89; O -1.60 2.52 -0.62; O 0.04 1.76 -2.53; O -2.01 -0.18 -2.73; Zn -1.03 -1.87 -2.77", "its_own_atoms'_wavenumbers_cm⁻¹": [300, 208, 184], "formation_energy_eV": {"r²SCAN": -0.59, "HSE06": -0.49, "DD-PBE0": -0.13, "HISS": -0.2}, "of_which_the_images'_correction_in_r²SCAN_eV": 0.06, "to_add_for_a_free_energy_eV": {"against": "1 bar of F₂ and 0.2 bar of O₂", "100 °C": -0.08, "250 °C": -0.12, "400 °C": -0.15}}, {"charge": "−1", "starting_structures": "47, of which 30 shared their charge with a band, or had no bond to hold it", "it_is": "a fluoride ion, with two electrons trapped near it", "its_anions": [{"atom": "F", "its_metals_(and_how_many_O_each_has)": "Ga at 1.94 Å (4 O), Ga at 2.05 Å (3 O), In at 2.45 Å (5 O)", "Bader_charge_e": -0.82}], "trapped_electrons": {"of_the_highest_filled_level": "In with 3 O has 22% (and gains 0.69 e), Ga with 3 O has 15% (and gains 0.33 e)", "closest_of_those_metals": "In–Ga at 2.80 Å, against 3.29 in the perfect film"}, "from_the_chosen_site_Å": 0.83, "film's_change": {"furthest_move": "O by 0.94 Å", "move_over_0.5_Å": "1 O", "bonds_broken": "1 In–O", "bonds_made": "1 In–O"}, "atoms_within_3.5_Å_xyz": "F 0.00 0.00 0.00; Ga -0.85 1.33 -1.13; Ga 1.97 -0.54 -0.04; In -1.46 -0.29 1.94; O -2.36 0.66 0.27; O 1.65 -0.89 -1.85; Zn -0.15 -1.39 -2.39; O -1.32 0.22 -2.49; In 1.58 1.22 2.10; O 1.82 -2.23 0.77; O -1.40 -2.34 1.32; O -0.44 1.49 2.63; O -0.68 -2.81 -1.14; O -0.98 2.93 -0.30; O 0.75 2.16 -2.16; Ga 0.31 -3.30 0.44", "its_own_atoms'_wavenumbers_cm⁻¹": [409, 276, 182], "trapped_electrons'_Kohn–Sham_level_from_the_conduction_edge_eV": {"r²SCAN": -0.17, "HSE06": -0.69, "DD-PBE0": -1.46, "HISS": -1.15, "HSE06, relaxed": -0.88}, "formation_energy_eV": {"r²SCAN": 0.98, "HSE06": 0.75, "DD-PBE0": 0.4, "HISS": 0.55, "HSE06, relaxed": 0.7}, "of_which_the_images'_correction_in_r²SCAN_eV": 0.08, "to_add_for_a_free_energy_eV": {"against": "1 bar of F₂ and 0.2 bar of O₂", "100 °C": -0.06}}], "between_the_charges'_forms_in_r²SCAN_Å": {"+1 and −1": 0.9}, "levels_from_the_conduction_edge_eV": {"(+1/−1)": {"r²SCAN": 0.78, "HSE06": 0.62, "DD-PBE0": 0.27, "HISS": 0.38}}, "stablest_of_these_charges_at_the_conduction_edge,_before_any_hop": {"r²SCAN": "+1", "HSE06": "+1", "DD-PBE0": "+1", "HISS": "+1"}, "those_methods_agree_on_it": true, "formation_energy_of_this_site's_bare_vacancy,_before_any_settling_elsewhere,_by_charge_eV": {"+2": {"r²SCAN": 3.38, "HSE06": 3.43, "DD-PBE0": 4.17, "HISS": 4.32, "HSE06, relaxed": 3.54}, "0": {"r²SCAN": 3.96, "HSE06": 3.66, "DD-PBE0": 3.69, "HISS": 4.0, "HSE06, relaxed": 3.66}}, "energy_of_filling_it_from_½F₂,_with_electrons_at_the_conduction_edge_eV": {"from charge 0 to +1": {"r²SCAN": -4.55, "HSE06": -4.15, "DD-PBE0": -3.83, "HISS": -4.2}, "from charge +2 to +1": {"r²SCAN": -3.97, "HSE06": -3.91, "DD-PBE0": -4.31, "HISS": -4.51}}, "if_it_parts_into_that_vacancy_and_a_distant_ion": {"added_ions_compared_in_this_cell": 2, "formation_energy_of_the_lowest_at_−1_eV": {"r²SCAN": -3.06, "HSE06": -2.98, "DD-PBE0": -3.38, "HISS": -3.62, "HSE06, relaxed": -3.02}, "its_sum_with_the_neutral_vacancy's_eV": {"r²SCAN": 0.89, "HSE06": 0.68, "DD-PBE0": 0.31, "HISS": 0.38, "HSE06, relaxed": 0.64}, "that_sum_over_the_searched_form_at_−1_eV": {"r²SCAN": -0.08, "HSE06": -0.07, "DD-PBE0": -0.08, "HISS": -0.17, "HSE06, relaxed": -0.06}, "level_(+1/−1)_with_that_sum,_from_the_conduction_edge_eV": {"r²SCAN": 0.74, "HSE06": 0.58, "DD-PBE0": 0.22, "HISS": 0.29}}, "notes": ["At charge +1, relaxing in HSE06 led to another structure, with a move of 0.7 Å, so that has no value.", "At charge −1, in r²SCAN, the highest filled level lies over the conduction edge or within 0.3 eV of it, so in a larger cell the band may take its electrons.", "In r²SCAN, HSE06, DD-PBE0 and HISS it's a shallow donor here, unless the ion can leave its site behind, and this form at −1 is at most metastable."], "note_on_the_runs": "A run of rough relaxations has up to four, with the time of all and the steps of the longest.", "run_times": ["rough r²SCAN relaxations of a search, in our DFT code, 30 runs (174 atoms): 106 to 1,770 s each on 4 vCPUs (AMD EPYC, Intel Xeon).", "relaxations with a learned potential, and not DFT (174 atoms): 9 s on one shared H100.", "r²SCAN relaxation and single point, in our DFT code, 3 runs (174 atoms): 190 to 512 s each on 8 vCPUs (AMD EPYC, Intel Xeon).", "single points in HSE06, DD-PBE0, HISS, with the search for lower states, in our DFT code, 2 runs (174 atoms): 44 to 62 s each on one H100.", "HSE06 relaxation and single point, in our DFT code, 2 runs (174 atoms): 25 to 36 s each on one H100.", "r²SCAN force constants by finite differences, in our DFT code, 3 runs (174 atoms): 179 to 217 s each on 8 vCPUs (AMD EPYC).", "the molecule F₂ in each method, with its modes, in our DFT code (2 atoms): 270 s on 8 vCPUs (AMD EPYC).", "the molecule O₂ in each method, in our DFT code (2 atoms): 291 s on 8 vCPUs (AMD EPYC).", "rough r²SCAN relaxations of a search, in our DFT code (174 atoms): 66 s on 8 vCPUs (AMD EPYC).", "single points in HSE06, DD-PBE0, HISS, with the search for lower states, in our DFT code (174 atoms): 47 s on one H200.", "HSE06 relaxation and single point, in our DFT code (174 atoms): 20 s on one H200.", "single points in r²SCAN, HSE06, DD-PBE0, HISS, with the search for lower states, in our DFT code (174 atoms): 126 s on one H200.", "single points in HSE06, with the search for lower states, in our DFT code (174 atoms): 36 s on one H200."]}